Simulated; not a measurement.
{"material": "amorphous Sc₂Si₂O₇ on Ge", "family": "amorphous insulators on silicon, germanium and other cubic channels", "design": {"channel": "Ge", "host": "Sc", "guest": "Si", "share": 0.5, "nitrogen": 0}, "what": "one periodic stack of amorphous Sc₂Si₂O₇ and Ge(001), with two interfaces", "formula": "Sc24Ge88O100Si24", "method": "A stack is periodic, with two abrupt interfaces on Ge(001), and has no native oxide, interlayer, hydrogen or fixed charge. The insulator has just enough extra anions to take the electrons of the faces' cut bonds. The insulator was melted and quenched between the faces by the learned potential PET-MAD, with every mass set to 25 u, under restraints that keep the channel whole, its back bonds free of anions, the anions apart and the film unpolarised. Then r²SCAN relaxed it for up to about eight steps at one k-point, with the channel's inner planes held, and lined up the two sides by the potentials at their atoms. The insulator's edges are medians over 6 cells of the glass alone, which PET-MAD quenched and r²SCAN relaxed. They are from PBE0 with 1/ε∞ of exact exchange, in one snapshot of PET-MAD's zero-point and 300 K vibrations. The channel's edges are HSE06's at r²SCAN's lattice, with the valence edge raised as spin–orbit coupling raises r²SCAN's. The code is our DFT code, but for the channel's lattice and spin–orbit shift and the glass's ε∞, which are VASP's.", "check_against_measurements": {"summary": "This method failed its check, against internal photoemission from one group on 12 channels and photoemission from seven groups on silicon. Between channels, a change in the insulator's conduction edge over the channel's valence edge was 0.68 eV off (root mean square), where 0.5 was allowed and predicting no change gives 0.70. A change of insulator was 0.69 eV off for electrons, against 0.64, and 0.87 for holes, against 0.92. Without silica, both were about twice as far off as predicting no change. Against internal photoemission, the conduction edges of insulators other than silica lay 0.5 eV too low on silicon, on average, and 0.5 eV too high on germanium. Barriers for holes were 0.7 eV too high on average, and Al₂O₃'s and HfO₂'s on silicon 0.9 to 2.3 eV too high. Nine of the alloy channels weren't compared, SiGe among them. The channel's gap, which the barrier for electrons subtracts, is unchecked, as are the density, the permittivity and the bonds.", "properties": {}}, "caveats": ["The potential feels no long-range field, and it sets where the ions near the interface end up, and so the interface's dipole. Melting eight pairs again in r²SCAN moved their mean barriers by up to 0.7 eV, and the standard errors leave that out.", "A stack has a gap if r²SCAN gives it over 0.3 eV at its one k-point. The others are averaged in, and the mean is unsound if they are the majority.", "By our own rule, a cell is partly crystallised if its cations' strongest Bragg peak is over half a perfect crystal's. Glassy ones have 0.15 to 0.4 of it, and some lie between.", "The hybrid's gaps of these glasses can miss those of real films by about 2 eV either way. Silica's is 9.9 eV against a measured 8.9 (Afanas'ev and Stesmans, 2000)."], "this_stack": {"electron_barrier_ev": 3.391, "hole_barrier_ev": 3.449, "r2scan_gap_at_one_k_point_ev": 0.922}, "mean_of_all_stacks": {"electron_barrier_ev": 3.329, "hole_barrier_ev": 3.513, "percent_with_a_gap": 80.0}, "partly_crystallised": false, "strongest_bragg_peak_of_the_cations": 0.261, "mean_atom_of_the_channel_faces": {"bonds_to_insulator_anions": 2.125, "bonds_to_insulator_cations": 0.0, "bonds_along_the_face": 0.0, "share_with_under_four_bonds": 0.0}, "largest_force_left_ev_angstrom": 0.27, "quench_ps": 13.8, "structure_from_learned_potential": {"lattice_angstrom": [[11.361, 0.0, 0.0], [0.0, 11.361, 0.0], [0.0, 0.0, 32.616]], "sites_fractional": [["Ge", 0.013, 0.0411, 0.4393], ["Ge", 0.228, 0.2448, 0.4319], ["Ge", 0.0157, 0.5165, 0.4314], ["Ge", 0.2737, 0.7725, 0.4367], ["Ge", 0.4852, 0.0059, 0.4394], ["Ge", 0.7333, 0.2291, 0.4444], ["Ge", 0.5324, 0.527, 0.4435], ["Ge", 0.7272, 0.7491, 0.427], ["Ge", 0.1218, 0.3796, 0.3879], ["Ge", 0.3697, 0.1303, 0.3923], ["Ge", 0.1209, 0.8837, 0.3974], ["Ge", 0.381, 0.6231, 0.3959], ["Ge", 0.6246, 0.3731, 0.3979], ["Ge", 0.8775, 0.1444, 0.3934], ["Ge", 0.6166, 0.8948, 0.39], ["Ge", 0.8721, 0.6283, 0.3906], ["Ge", 0.0003, 0.2547, 0.3465], ["Ge", 0.2485, 0.9991, 0.3498], ["Ge", 0.0018, 0.7547, 0.3503], ["Ge", 0.2562, 0.5026, 0.3494], ["Ge", 0.5004, 0.2534, 0.3506], ["Ge", 0.7569, 0.0087, 0.3497], ["Ge", 0.4994, 0.7525, 0.3495], ["Ge", 0.7492, 0.4949, 0.35], ["Ge", 0.125, 0.125, 0.3048], ["Ge", 0.375, 0.375, 0.3048], ["Ge", 0.125, 0.625, 0.3048], ["Ge", 0.375, 0.875, 0.3048], ["Ge", 0.625, 0.125, 0.3048], ["Ge", 0.875, 0.375, 0.3048], ["Ge", 0.625, 0.625, 0.3048], ["Ge", 0.875, 0.875, 0.3048], ["Ge", 0.0, 0.0, 0.2612], ["Ge", 0.25, 0.25, 0.2612], ["Ge", 0.0, 0.5, 0.2612], ["Ge", 0.25, 0.75, 0.2612], ["Ge", 0.5, 0.0, 0.2612], ["Ge", 0.75, 0.25, 0.2612], ["Ge", 0.5, 0.5, 0.2612], ["Ge", 0.75, 0.75, 0.2612], ["Ge", 0.125, 0.375, 0.2177], ["Ge", 0.375, 0.125, 0.2177], ["Ge", 0.125, 0.875, 0.2177], ["Ge", 0.375, 0.625, 0.2177], ["Ge", 0.625, 0.375, 0.2177], ["Ge", 0.875, 0.125, 0.2177], ["Ge", 0.625, 0.875, 0.2177], ["Ge", 0.875, 0.625, 0.2177], ["Ge", 0.0, 0.25, 0.1742], ["Ge", 0.25, 0.0, 0.1742], ["Ge", 0.0, 0.75, 0.1742], ["Ge", 0.25, 0.5, 0.1742], ["Ge", 0.5, 0.25, 0.1742], ["Ge", 0.75, 0.0, 0.1742], ["Ge", 0.5, 0.75, 0.1742], ["Ge", 0.75, 0.5, 0.1742], ["Ge", 0.125, 0.125, 0.1306], ["Ge", 0.375, 0.375, 0.1306], ["Ge", 0.125, 0.625, 0.1306], ["Ge", 0.375, 0.875, 0.1306], ["Ge", 0.625, 0.125, 0.1306], ["Ge", 0.875, 0.375, 0.1306], ["Ge", 0.625, 0.625, 0.1306], ["Ge", 0.875, 0.875, 0.1306], ["Ge", 0.005, 0.9948, 0.0878], ["Ge", 0.2579, 0.2457, 0.0874], ["Ge", 0.9998, 0.499, 0.088], ["Ge", 0.2577, 0.7436, 0.0886], ["Ge", 0.5043, 0.9971, 0.0839], ["Ge", 0.748, 0.2532, 0.0873], ["Ge", 0.511, 0.4913, 0.0864], ["Ge", 0.7505, 0.7544, 0.0852], ["Ge", 0.136, 0.3773, 0.0479], ["Ge", 0.3816, 0.1281, 0.0403], ["Ge", 0.1286, 0.861, 0.0468], ["Ge", 0.3912, 0.6259, 0.0465], ["Ge", 0.6169, 0.3548, 0.0385], ["Ge", 0.8892, 0.1362, 0.049], ["Ge", 0.6433, 0.8851, 0.0365], ["Ge", 0.8709, 0.6199, 0.0445], ["Ge", 0.9947, 0.2784, 0.0056], ["Ge", 0.2317, 0.0015, 0.0045], ["Ge", 0.0231, 0.7159, 0.0044], ["Ge", 0.2439, 0.5171, 0.0073], ["Ge", 0.5323, 0.1818, 0.9847], ["Ge", 0.7763, 0.0376, 0.9962], ["Ge", 0.5181, 0.741, 0.9996], ["Ge", 0.7694, 0.4756, 1.0], ["O", 0.5703, 0.7273, 0.7754], ["Sc", 0.419, 0.6943, 0.6649], ["Sc", 0.2292, 0.4753, 0.8949], ["O", 0.2796, 0.9758, 0.9541], ["Sc", 0.4481, 0.107, 0.5527], ["Si", 0.7572, 0.4359, 0.9001], ["Sc", 0.5436, 0.213, 0.6543], ["O", 0.8625, 0.8507, 0.542], ["O", 0.7981, 0.531, 0.8039], ["O", 0.8034, 0.9909, 0.6252], ["O", 0.8967, 0.3902, 0.9922], ["O", 0.436, 0.945, 0.8934], ["Si", 0.94, 0.255, 0.5755], ["O", 0.1168, 0.7258, 0.7378], ["O", 0.43, 0.9359, 0.5649], ["O", 0.2932, 0.3402, 0.4666], ["Sc", 0.1343, 0.0967, 0.527], ["Sc", 0.3543, 0.3457, 0.5215], ["Si", 0.013, 0.6937, 0.9084], ["O", 0.176, 0.1418, 0.6721], ["O", 0.0091, 0.6762, 0.8052], ["Si", 0.974, 0.3314, 0.8614], ["Sc", 0.7096, 0.6846, 0.9192], ["Si", 0.0569, 0.9383, 0.8742], ["O", 0.5126, 0.8462, 0.6458], ["O", 0.2867, 0.7779, 0.6876], ["Sc", 0.2729, 0.0282, 0.795], ["Sc", 0.8773, 0.4269, 0.7675], ["Sc", 0.0764, 0.0365, 0.708], ["Si", 0.4872, 0.9508, 0.6797], ["O", 0.9851, 0.3303, 0.8102], ["O", 0.8, 0.8201, 0.4678], ["O", 0.962, 0.9364, 0.6819], ["O", 0.6173, 0.6206, 0.6458], ["O", 0.969, 0.7364, 0.9547], ["O", 0.6212, 0.846, 0.5204], ["Sc", 0.7726, 0.1549, 0.9053], ["O", 0.298, 0.464, 0.9597], ["O", 0.6765, 0.6897, 0.576], ["O", 0.121, 0.98, 0.8331], ["O", 0.093, 0.9386, 0.5454], ["O", 0.7627, 0.5095, 0.9444], ["Sc", 0.0186, 0.1285, 0.8096], ["Si", 0.4147, 0.2449, 0.7463], ["O", 0.8827, 0.6729, 0.8873], ["O", 0.8418, 0.1477, 0.5646], ["O", 0.9831, 0.8445, 0.609], ["O", 0.4362, 0.8146, 0.9619], ["O", 0.777, 0.5335, 0.5142], ["Si", 0.4652, 0.8227, 0.7675], ["O", 0.6909, 0.0953, 0.4665], ["O", 0.0487, 0.7088, 0.5463], ["O", 0.8019, 0.7777, 0.6539], ["Si", 0.6362, 0.5704, 0.5992], ["Si", 0.8543, 0.4179, 0.5043], ["Sc", 0.5514, 0.8831, 0.8559], ["O", 0.9207, 0.2978, 0.6215], ["O", 0.1346, 0.1367, 0.4596], ["O", 0.1838, 0.1816, 0.8047], ["O", 0.0661, 0.2056, 0.5637], ["O", 0.5162, 0.5156, 0.5766], ["O", 0.5874, 0.6279, 0.9697], ["O", 0.0257, 0.2341, 0.9536], ["O", 0.0826, 0.0356, 0.9099], ["Si", 0.3134, 0.1361, 0.6637], ["Sc", 0.8493, 0.6755, 0.8246], ["Sc", 0.4748, 0.4675, 0.9546], ["O", 0.88, 0.0542, 0.9502], ["Si", 0.7472, 0.0969, 0.5985], ["O", 0.9857, 0.5298, 0.7412], ["O", 0.5026, 0.0377, 0.9641], ["O", 0.7513, 0.8507, 0.921], ["O", 0.5571, 0.7165, 0.8827], ["Sc", 0.5788, 0.8644, 0.5842], ["O", 0.7337, 0.8216, 0.8407], ["O", 0.3501, 0.6094, 0.6192], ["O", 0.2911, 0.4549, 0.8395], ["O", 0.7488, 0.3208, 0.4916], ["O", 0.9445, 0.4206, 0.4666], ["O", 0.391, 0.1722, 0.6223], ["O", 0.4939, 0.2989, 0.9535], ["Si", 0.0006, 0.8385, 0.5597], ["O", 0.4661, 0.0294, 0.4923], ["O", 0.7023, 0.6751, 0.7159], ["O", 0.1107, 0.3515, 0.8732], ["O", 0.5782, 0.0572, 0.6758], ["O", 0.6316, 0.6495, 0.4568], ["O", 0.2961, 0.515, 0.5449], ["O", 0.9916, 0.1015, 0.7547], ["Sc", 0.3618, 0.5305, 0.7827], ["O", 0.4405, 0.5181, 0.8995], ["Sc", 0.1719, 0.634, 0.5164], ["O", 0.8246, 0.5397, 0.6626], ["O", 0.7795, 0.3413, 0.7255], ["O", 0.0823, 0.8077, 0.8895], ["Si", 0.3903, 0.5922, 0.5729], ["O", 0.5565, 0.2695, 0.7472], ["O", 0.3433, 0.3574, 0.7655], ["O", 0.3342, 0.7573, 0.7668], ["O", 0.1138, 0.5978, 0.461], ["O", 0.917, 0.2008, 0.8698], ["O", 0.2959, 0.1775, 0.5339], ["O", 0.5095, 0.2769, 0.5434], ["Sc", 0.7787, 0.9757, 0.5045], ["O", 0.5064, 0.4637, 0.4923], ["Si", 0.415, 0.9447, 0.9417], ["Si", 0.2338, 0.8018, 0.7318], ["O", 0.1461, 0.6281, 0.9925], ["Si", 0.7483, 0.6546, 0.6694], ["O", 0.6946, 0.0231, 0.8744], ["O", 0.9417, 0.035, 0.4867], ["O", 0.4616, 0.6122, 0.7189], ["O", 0.4871, 0.5683, 0.8218], ["O", 0.4053, 0.8645, 0.4439], ["Si", 0.023, 0.0912, 0.9496], ["O", 0.6908, 0.1552, 0.9725], ["O", 0.4525, 0.9103, 0.8067], ["O", 0.6412, 0.036, 0.5717], ["Sc", 0.7484, 0.7166, 0.5198], ["O", 0.6148, 0.4874, 0.7522], ["O", 0.4301, 0.7114, 0.5509], ["O", 0.8871, 0.4304, 0.8804], ["O", 0.3898, 0.1251, 0.77], ["O", 0.6675, 0.5316, 0.8778], ["O", 0.205, 0.9403, 0.7441], ["O", 0.7113, 0.4508, 0.5931], ["O", 0.2702, 0.7601, 0.4912], ["Si", 0.0718, 0.617, 0.7656], ["Sc", 0.1848, 0.359, 0.8072], ["Si", 0.7828, 0.9075, 0.8765], ["O", 0.7013, 0.3086, 0.9027], ["O", 0.3862, 0.2278, 0.6965], ["Si", 0.5294, 0.5814, 0.8671], ["O", 0.609, 0.3688, 0.6769], ["O", 0.0849, 0.0522, 0.9923], ["O", 0.3551, 0.0026, 0.6746], ["Si", 0.8908, 0.8879, 0.6435], ["O", 0.1051, 0.5883, 0.9052], ["O", 0.1848, 0.534, 0.778], ["O", 0.9156, 0.3666, 0.5445], ["Sc", 0.7863, 0.3748, 0.6471], ["Si", 0.59, 0.6239, 0.7403], ["O", 0.9147, 0.9506, 0.8654], ["Sc", 0.622, 0.4011, 0.5354], ["O", 0.6969, 0.2095, 0.6236], ["Si", 0.6399, 0.3675, 0.7256], ["Sc", 0.4349, 0.8476, 0.5116], ["O", 0.4926, 0.8872, 0.7249]]}, "structure_after_r2scan": {"lattice_angstrom": [[11.361, 0.0, 0.0], [0.0, 11.361, 0.0], [0.0, 0.0, 32.616]], "sites_fractional": [["Ge", 0.0069, 0.0375, 0.4362], ["Ge", 0.2221, 0.2385, 0.4316], ["Ge", 0.0053, 0.5081, 0.4301], ["Ge", 0.2749, 0.7784, 0.4338], ["Ge", 0.4963, 0.014, 0.4405], ["Ge", 0.7183, 0.2249, 0.4389], ["Ge", 0.5232, 0.5241, 0.4409], ["Ge", 0.7197, 0.7428, 0.424], ["Ge", 0.1174, 0.3746, 0.3877], ["Ge", 0.3722, 0.1297, 0.3936], ["Ge", 0.1188, 0.883, 0.3962], ["Ge", 0.374, 0.6223, 0.3952], ["Ge", 0.6169, 0.3736, 0.3953], ["Ge", 0.8721, 0.1406, 0.3918], ["Ge", 0.6096, 0.8912, 0.3892], ["Ge", 0.8696, 0.6264, 0.3895], ["Ge", 0.9966, 0.2518, 0.3455], ["Ge", 0.2493, 0.9999, 0.3497], ["Ge", 0.0008, 0.7533, 0.3492], ["Ge", 0.2523, 0.4996, 0.3487], ["Ge", 0.4964, 0.2517, 0.3488], ["Ge", 0.7524, 0.0036, 0.3487], ["Ge", 0.4956, 0.7488, 0.3484], ["Ge", 0.7478, 0.4932, 0.3488], ["Ge", 0.125, 0.125, 0.3048], ["Ge", 0.375, 0.375, 0.3048], ["Ge", 0.125, 0.625, 0.3048], ["Ge", 0.375, 0.875, 0.3048], ["Ge", 0.625, 0.125, 0.3048], ["Ge", 0.875, 0.375, 0.3048], ["Ge", 0.625, 0.625, 0.3048], ["Ge", 0.875, 0.875, 0.3048], ["Ge", 0.0, 0.0, 0.2612], ["Ge", 0.25, 0.25, 0.2612], ["Ge", 0.0, 0.5, 0.2612], ["Ge", 0.25, 0.75, 0.2612], ["Ge", 0.5, 0.0, 0.2612], ["Ge", 0.75, 0.25, 0.2612], ["Ge", 0.5, 0.5, 0.2612], ["Ge", 0.75, 0.75, 0.2612], ["Ge", 0.125, 0.375, 0.2177], ["Ge", 0.375, 0.125, 0.2177], ["Ge", 0.125, 0.875, 0.2177], ["Ge", 0.375, 0.625, 0.2177], ["Ge", 0.625, 0.375, 0.2177], ["Ge", 0.875, 0.125, 0.2177], ["Ge", 0.625, 0.875, 0.2177], ["Ge", 0.875, 0.625, 0.2177], ["Ge", 0.0, 0.25, 0.1742], ["Ge", 0.25, 0.0, 0.1742], ["Ge", 0.0, 0.75, 0.1742], ["Ge", 0.25, 0.5, 0.1742], ["Ge", 0.5, 0.25, 0.1742], ["Ge", 0.75, 0.0, 0.1742], ["Ge", 0.5, 0.75, 0.1742], ["Ge", 0.75, 0.5, 0.1742], ["Ge", 0.125, 0.125, 0.1306], ["Ge", 0.375, 0.375, 0.1306], ["Ge", 0.125, 0.625, 0.1306], ["Ge", 0.375, 0.875, 0.1306], ["Ge", 0.625, 0.125, 0.1306], ["Ge", 0.875, 0.375, 0.1306], ["Ge", 0.625, 0.625, 0.1306], ["Ge", 0.875, 0.875, 0.1306], ["Ge", 0.0062, 0.9951, 0.0881], ["Ge", 0.2568, 0.2462, 0.0861], ["Ge", 0.0001, 0.4968, 0.0869], ["Ge", 0.2535, 0.7455, 0.088], ["Ge", 0.5031, 0.9945, 0.0842], ["Ge", 0.7438, 0.2568, 0.0879], ["Ge", 0.5087, 0.4911, 0.0859], ["Ge", 0.7503, 0.7521, 0.0861], ["Ge", 0.1273, 0.3683, 0.0436], ["Ge", 0.3814, 0.1227, 0.0401], ["Ge", 0.1257, 0.8632, 0.0443], ["Ge", 0.3797, 0.6185, 0.046], ["Ge", 0.612, 0.3542, 0.0369], ["Ge", 0.8776, 0.129, 0.0514], ["Ge", 0.6319, 0.8695, 0.0369], ["Ge", 0.8713, 0.6222, 0.0442], ["Ge", 0.9715, 0.2686, 0.0049], ["Ge", 0.2336, 0.0018, 0.0024], ["Ge", 0.018, 0.7194, 0.0024], ["Ge", 0.232, 0.5152, 0.0042], ["Ge", 0.5246, 0.1746, 0.984], ["Ge", 0.7625, 0.0224, 0.0021], ["Ge", 0.5019, 0.7294, 0.9977], ["Ge", 0.7657, 0.4805, 0.0007], ["O", 0.5317, 0.727, 0.779], ["Sc", 0.4041, 0.6832, 0.6675], ["Sc", 0.208, 0.4826, 0.891], ["O", 0.2745, 0.979, 0.9509], ["Sc", 0.4324, 0.1054, 0.5553], ["Si", 0.7486, 0.4386, 0.9054], ["Sc", 0.5335, 0.201, 0.6578], ["O", 0.8431, 0.849, 0.5396], ["O", 0.7527, 0.5881, 0.8093], ["O", 0.7829, 0.9804, 0.6228], ["O", 0.8902, 0.3926, 0.9908], ["O", 0.432, 0.9284, 0.8916], ["Si", 0.915, 0.2461, 0.5716], ["O", 0.077, 0.7192, 0.7315], ["O", 0.4051, 0.934, 0.5625], ["O", 0.2778, 0.3353, 0.4676], ["Sc", 0.1247, 0.0908, 0.5263], ["Sc", 0.3365, 0.343, 0.5226], ["Si", 0.9912, 0.6961, 0.9069], ["O", 0.1595, 0.1403, 0.6682], ["O", 0.9902, 0.6775, 0.8037], ["Si", 0.9568, 0.3354, 0.86], ["Sc", 0.68, 0.6797, 0.9158], ["Si", 0.0263, 0.9336, 0.8724], ["O", 0.4872, 0.8382, 0.6441], ["O", 0.2614, 0.7615, 0.6852], ["Sc", 0.2338, 0.0298, 0.7914], ["Sc", 0.8202, 0.4556, 0.777], ["Sc", 0.0575, 0.0321, 0.7038], ["Si", 0.4631, 0.9409, 0.6786], ["O", 0.9585, 0.3461, 0.8092], ["O", 0.7877, 0.811, 0.4664], ["O", 0.9432, 0.9297, 0.6789], ["O", 0.5943, 0.6149, 0.6451], ["O", 0.9608, 0.7469, 0.9533], ["O", 0.6064, 0.8443, 0.5183], ["Sc", 0.7894, 0.1681, 0.9172], ["O", 0.2846, 0.4669, 0.9557], ["O", 0.6608, 0.686, 0.5751], ["O", 0.0824, 0.9874, 0.8314], ["O", 0.0709, 0.9355, 0.5441], ["O", 0.7639, 0.5285, 0.9453], ["Sc", 0.9857, 0.1376, 0.8057], ["Si", 0.3828, 0.2472, 0.7452], ["O", 0.8581, 0.6813, 0.8868], ["O", 0.8148, 0.1391, 0.5625], ["O", 0.9589, 0.8314, 0.607], ["O", 0.4206, 0.8115, 0.9622], ["O", 0.7568, 0.5252, 0.5104], ["Si", 0.422, 0.8127, 0.7652], ["O", 0.6595, 0.0879, 0.4573], ["O", 0.0284, 0.7066, 0.5423], ["O", 0.7801, 0.7691, 0.6545], ["Si", 0.6191, 0.5678, 0.5984], ["Si", 0.8326, 0.4089, 0.4997], ["Sc", 0.5112, 0.8482, 0.8475], ["O", 0.9025, 0.293, 0.6174], ["O", 0.1269, 0.1287, 0.4586], ["O", 0.1507, 0.188, 0.8021], ["O", 0.0406, 0.1983, 0.5585], ["O", 0.5013, 0.5146, 0.574], ["O", 0.5591, 0.6164, 0.9642], ["O", 0.9646, 0.2088, 0.9518], ["O", 0.0537, 0.0202, 0.9112], ["Si", 0.2976, 0.1343, 0.6619], ["Sc", 0.8358, 0.7198, 0.825], ["Sc", 0.4594, 0.4563, 0.9476], ["O", 0.871, 0.0084, 0.9596], ["Si", 0.7239, 0.0881, 0.5979], ["O", 0.9274, 0.5378, 0.7426], ["O", 0.4979, 0.0319, 0.9619], ["O", 0.7048, 0.8467, 0.92], ["O", 0.5324, 0.6891, 0.8741], ["Sc", 0.5491, 0.8544, 0.5827], ["O", 0.6888, 0.8561, 0.8405], ["O", 0.3418, 0.6085, 0.6188], ["O", 0.2506, 0.4835, 0.833], ["O", 0.7275, 0.311, 0.4871], ["O", 0.9217, 0.4107, 0.4616], ["O", 0.3831, 0.1654, 0.6218], ["O", 0.4753, 0.2875, 0.9527], ["Si", 0.98, 0.8336, 0.5579], ["O", 0.4524, 0.0298, 0.4923], ["O", 0.6643, 0.683, 0.7165], ["O", 0.0937, 0.3548, 0.8715], ["O", 0.5593, 0.0434, 0.6785], ["O", 0.6221, 0.6458, 0.4535], ["O", 0.2831, 0.5209, 0.5435], ["O", 0.9784, 0.0925, 0.7512], ["Sc", 0.3264, 0.5337, 0.778], ["O", 0.4138, 0.4945, 0.8914], ["Sc", 0.1592, 0.6368, 0.5144], ["O", 0.7944, 0.5324, 0.6664], ["O", 0.7593, 0.3111, 0.7476], ["O", 0.0647, 0.8016, 0.8836], ["Si", 0.3777, 0.5949, 0.5719], ["O", 0.5218, 0.2775, 0.7513], ["O", 0.3064, 0.3576, 0.7626], ["O", 0.2965, 0.7371, 0.7634], ["O", 0.1017, 0.5838, 0.4617], ["O", 0.9054, 0.2039, 0.8678], ["O", 0.2795, 0.1773, 0.5358], ["O", 0.4932, 0.2757, 0.5417], ["Sc", 0.767, 0.9644, 0.5001], ["O", 0.4936, 0.4628, 0.4894], ["Si", 0.4099, 0.94, 0.9397], ["Si", 0.1985, 0.7888, 0.7277], ["O", 0.1393, 0.6307, 0.9897], ["Si", 0.7209, 0.6504, 0.672], ["O", 0.7, 0.0567, 0.8859], ["O", 0.9217, 0.0277, 0.4807], ["O", 0.444, 0.5902, 0.7241], ["O", 0.4779, 0.531, 0.8138], ["O", 0.4063, 0.8658, 0.4417], ["Si", 0.0032, 0.0683, 0.9534], ["O", 0.686, 0.144, 0.978], ["O", 0.3989, 0.9034, 0.8025], ["O", 0.6095, 0.0314, 0.5751], ["Sc", 0.7286, 0.7113, 0.518], ["O", 0.6314, 0.4862, 0.7517], ["O", 0.4209, 0.715, 0.5509], ["O", 0.8662, 0.4328, 0.8781], ["O", 0.3525, 0.124, 0.766], ["O", 0.64, 0.5058, 0.8817], ["O", 0.1792, 0.9282, 0.7404], ["O", 0.6939, 0.4481, 0.5924], ["O", 0.2589, 0.7617, 0.488], ["Si", 0.0333, 0.6137, 0.7617], ["Sc", 0.1511, 0.3667, 0.8028], ["Si", 0.7447, 0.9249, 0.8802], ["O", 0.7047, 0.3144, 0.9201], ["O", 0.369, 0.2278, 0.6945], ["Si", 0.5111, 0.5513, 0.8603], ["O", 0.6171, 0.3451, 0.683], ["O", 0.0929, 0.0714, 0.9915], ["O", 0.3342, 0.9994, 0.6734], ["Si", 0.8687, 0.8775, 0.6419], ["O", 0.0771, 0.5852, 0.9051], ["O", 0.1453, 0.5237, 0.7668], ["O", 0.8886, 0.3562, 0.5404], ["Sc", 0.7697, 0.3716, 0.6434], ["Si", 0.5705, 0.6165, 0.7464], ["O", 0.8837, 0.9272, 0.8659], ["Sc", 0.605, 0.3994, 0.5327], ["O", 0.681, 0.2021, 0.6239], ["Si", 0.6317, 0.3504, 0.7328], ["Sc", 0.4197, 0.8504, 0.5084], ["O", 0.4592, 0.8656, 0.7217]]}, "definitions": "The barrier for holes is the channel's valence edge less the insulator's, and that for electrons is the insulator's conduction edge less the channel's. By our own rule, the glass's valence edge passes over one filled level for every 20 anions, which in oxides usually puts it 0.2 to 0.7 eV under the highest, and with nitrogen can put it further. Its conduction edge passes over up to as many empty levels that are spread over fewer than ten atoms.", "run_times": ["r²SCAN and HSE06 on the channel's crystal in our DFT code (8 atoms): 44 s on 16 vCPUs (Intel Xeon).", "melt, quench and vibrations of the glass with PET-MAD, 6 runs (110 atoms): 1,724 to 2,504 s each on 4 vCPUs (AMD EPYC).", "r²SCAN relaxation of the glass in our DFT code, 6 runs (110 atoms): 144 to 370 s each on 16 vCPUs (AMD EPYC, Intel Xeon).", "levels of the glass in our DFT code, once with HSE06 and twice with dielectric-dependent PBE0, 6 runs (110 atoms): 204 to 1,012 s each on 16 vCPUs (AMD EPYC).", "melt and quench of the insulator on the channel with PET-MAD, 10 runs (236 atoms): 1,069 to 1,780 s each on 16 vCPUs (AMD EPYC).", "r²SCAN relaxation of the stack in our DFT code, 10 runs (236 atoms): 254 to 833 s each on 16 vCPUs (AMD EPYC, Intel Xeon)."]}